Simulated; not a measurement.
{"formula": "BiPS4", "space_group": "Ibca", "property": "the band gap in LAK, TASK, mTASK or HLE17, semilocal stand-ins for a hybrid", "method": {"name": "a meta-GGA made for gaps, starting from the crystal as relaxed in r²SCAN+rVV10", "program": "VASP 6.6.1", "settings": {"functional": "mTASK"}, "run_in": "mTASK", "in_general": "Each meta-GGA is self-consistent on the ground state's structure and magnetic order, without spin–orbit coupling. Against measured gaps, our mean signed errors for s–p semiconductors and for insulators over 4.5 eV were: TASK +0.1 and −0.5 eV, mTASK +0.4 and +0.5, LAK −0.2 and −2.4, HLE17 −0.3 and −1.7, and r²SCAN −0.6 and −2.5. All were low for oxides with empty d shells, and TASK averaged −0.7 in oxides and fluorides. VASP gives the levels, and our own scripts find the band edges. Any check in GPAW calls Libxc through a wrapper of our own for LAK and HLE17, and makes some of its PAW files afresh.", "caveats": ["With Tl, Pb or Bi, mTASK's gaps lay 1.0 eV over the measured ones on average in our six tests, partly for want of spin–orbit coupling."]}, "notes": ["With Tl, Pb or Bi, mTASK's gaps lay 1.0 eV over the measured ones on average in our six tests, partly for want of spin–orbit coupling."], "structure": {"cell": {"a": 11.058, "b": 10.6, "c": 19.535}, "sites": [["Bi", "8e", 0, 0.25, 0.1059], ["Bi", "8e", 0, 0.25, 0.3624], ["P", "8c", 0.0366, 0, 0.25], ["P", "8d", 0.25, 0.2814, 0], ["S", "16f", 0.0707, 0.0046, 0.6646], ["S", "16f", 0.0958, 0.1108, 0.4964], ["S", "16f", 0.1409, 0.1584, 0.2578], ["S", "16f", 0.2404, 0.1738, 0.0864]], "relaxed_in": "r²SCAN+rVV10", "starting_structure": "a measured one from the Crystallography Open Database"}, "values": {"band_gap_in_mTASK_in_eV": 2.56, "excess_of_the_least_direct_gap_over_the_band_gap_in_mTASK_in_eV": 0}, "notes_on_the_results": {"notes": ["Band gap in mTASK, by VASP, on the structure that r²SCAN+rVV10 gave: 2.56 eV, direct, at the zone-boundary point k = (0, 0, 1). Here k is in the reciprocal axes of the conventional cell.", "Band gap in r²SCAN+rVV10 itself, by our DFT code in the ground state: 1.78 eV, direct, at the zone-boundary point k = (0, 0, 1)."]}, "run_times": {"this_calculation": ["VASP, mTASK ground state and band-edge search (48 atoms, 12 k-points): 66 min on 16 vCPUs (AMD EPYC)."]}}